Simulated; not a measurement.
{"film": "amorphous InGaZnO₄", "defect": "an oxygen vacancy", "method": "Plane-wave PAW DFT in VASP 6.6.1, with the potentials In_d, Ga_d_GW, Zn, O and H, at 450 eV, in a periodic amorphous cell of about 72 metal atoms, made self-consistent at the one k-point (¼, ¼, ¼). Each run begins with a rough one in PBEsol, which in a charged cell gives a BRMIX warning, as it starts from neutral atoms. Every run is a single point at a structure that r²SCAN relaxed in our DFT code, in a cell that a learned potential had quenched. A defect's structure is a minimum from a search about one site. It needn't be the lowest there, nor its charge the stable one. The cell has one defect for about 100 O, and a uniform background cancels any charge. Its O are matched to the perfect film's by the least movement, which also names any vacant site, and a distance from the defect is from the nearest of that site and its H. r²SCAN and LAK are meta-GGAs, and HSE06 is a screened hybrid. A shift is a core electron's binding energy, as XPS sees it, less its element's mean in the perfect cell. An initial-state shift has no hole, and is that of the depth of r²SCAN's 1s level, for the metals too. A shift with the hole comes from the cost in total energy of taking an electron from one atom's O 1s, In 3d, Ga 2p or Zn 2p shell and out of the cell, while the valence electrons relax, without spin, and the atoms and the other core electrons are held. That cost less the 1s level's depth is set against its mean over eight O, or two atoms of that metal, drawn at random from the perfect cell, and the difference is added to the initial-state shift. A defect's cell is aligned with the perfect one on the levels of the half of the atoms that lie furthest from the defect. The atoms described are any hydroxyl's O, the nearest metal to any H on metal and, where electrons are trapped, the nearby metal or pair of metals whose spheres gain most s electrons in r²SCAN. Beside an H, those must also match the metals that hold the electrons in our DFT code. If that leaves no O or no metal, the most changed one is added, which is that within 4 Å whose 1s level the defect moves most, up or down. In, Ga and Zn count as bonded to O within 2.65, 2.35 and 2.5 Å, and to H within 2.45, 2.2 and 2.25, and H to O within 1.3.", "film's_making": "The film is modelled by 8 cubic, periodic and stoichiometric cells of 168 atoms, with no surface and no hydrogen of their own. A learned potential cooled each from a melt, at 10 K/ps from 1,900 to 700 K, at no pressure. r²SCAN relaxed the cells to zero pressure, though a cube keeps a shear stress of about 1 GPa, and aged them: it put a vacancy (neutral, and +2) or a proton at each O, or a hydride beside each metal atom, relaxed, undid that and relaxed again, and kept any form that was over 0.04 eV lower with no O–O or metal–metal bond. A wider search can still find lower ones. A sputtered or ALD film isn't made so, and its structure may differ.", "known_errors": "An initial-state shift can have the wrong sign beside a defect: in our first 450 or so defects, r²SCAN's hole added 0.4 to 1.0 eV at a hydroxyl, and took 0.3 to 1.0 eV from a metal with trapped electrons, 0.2 ± 0.1 from a hydride's metal and 0.1 ± 0.2 from an O beside a vacancy. Beside a charged defect that was alone, with no free carriers, the shifts would be roughly 0.2 eV higher for each positive charge and lower for each negative one, which can be 100% of them, and that isn't added. The few drawn atoms leave the zero of the shifts with a hole unsure by about 0.04 eV, or 8% of a shift of 0.5 eV. In five defects' cells, a cutoff of 600 eV or four k-points moved r²SCAN's shifts by at most 0.01 eV, or 2% of their mean size. Between gases, such shifts were within about 5% of those of PySCF with all electrons, though each metal had only two or three gases. No larger cell was tried, and no second code has repeated a film.", "lab_check": "Against hydroxyls' measured O 1s shifts in eight crystalline hydroxides and oxyhydroxides, r²SCAN's were 14% (0.16 eV) off on average, mostly too small, which passes our bar of 25%. LAK's and HSE06's were 12% off. In amorphous InGaZnO₄, ZnGa₂O₄ and ZnAl₂O₄, seven separations of O 1s from a metal's line, less the same in that metal's own oxide, were 92% (0.23 eV) off in r²SCAN, which misses that bar, though the sources themselves scatter by 0.1 to 0.3 eV. The shifts of metal–metal bonds in GaSe and InSe had the right sign and were 33% too small, but are too few for a test. No shift at a vacancy or a hydride was checked.", "series": "XPS shifts: oxygen vacancies in amorphous InGaZnO₄", "cell": {"name": "cell 2, site 132", "atoms_with_no_defect": "In24 Ga24 Zn24 O96", "side_Å": 12.93, "film's_density_g/cm³": 5.84}, "charge": "0", "metals_about_the_vacant_site_in_the_perfect_film": "Ga2Zn", "atoms_within_4_Å_of_the_defect_or_described_below,_by_their_numbers_in_this_cell,_xyz_in_Å": "the vacant site: 0.00 0.00 0.00; In 1: 2.00 0.36 0.41; Zn 58: 0.60 -1.89 0.68; Ga 25: -0.97 -0.50 -1.92; O 101: -0.71 -1.96 -0.79; O 108: -2.10 0.75 -1.12; O 140: 1.18 2.35 0.12; Ga 47: -0.12 2.52 1.40; O 114: 0.41 0.22 -2.89; O 137: -0.16 1.21 2.71; In 6: -2.99 0.78 0.82; O 87: -2.50 -0.89 1.86; Zn 65: 2.00 1.04 -2.39; Zn 67: -0.98 -0.72 3.08; O 149: -1.85 2.72 0.75; O 109: -0.04 -2.32 2.49; O 155: 3.36 0.78 -1.13; Zn 56: -2.10 2.71 -1.29; Zn 60: 1.65 0.46 3.32; O 79: 2.23 -3.10 0.41; O 117: 3.19 -0.29 2.15; O 82: -2.20 -1.23 -3.09", "about_this_form": ["In r²SCAN this form's highest filled level lies 0.3 to 0.7 eV under the conduction edge. ", "Zn 65 gains under 0.2 e of Bader charge in our DFT code's r²SCAN, or a tenth of the two trapped electrons, so it isn't counted as sharing them."], "atoms": [{"line": "O 1s of atom 101", "is": "the most changed O within 4 Å", "neighbours_(and_how_many_O_each_metal_has)": "Ga at 1.86 Å (4 O), Zn at 1.97 Å (3 O), In at 2.06 Å (5 O)", "from_the_defect_Å": 2.23, "in_the_perfect_film": "Ga at 1.91 Å (5 O), Zn at 1.99 Å (4 O), In at 2.01 Å (5 O)", "moved_from_there_Å": 0.36, "initial-state_shift_in_r²SCAN_eV": 0.09, "of_which_the_change_from_the_perfect_film_eV": 0.75, "shift_with_the_hole_eV": {"r²SCAN": 0.13, "LAK": 0.13, "HSE06": 0.12}}, {"line": "In 3d of atom 1", "is": "a metal with a share of the trapped electrons", "neighbours": "O at 2.10, 2.18 and 2.20 Å; nearest metal Zn at 2.66 Å", "from_the_defect_Å": 2.08, "in_the_perfect_film": "O at 2.09, 2.10, 2.23, 2.24 and 2.25 Å; nearest metal Zn at 3.02 Å", "moved_from_there_Å": 1.75, "s_electrons_gained_in_r²SCAN": 0.21, "initial-state_shift_in_r²SCAN_eV": -0.06, "of_which_the_change_from_the_perfect_film_eV": -0.45, "shift_with_the_hole_eV": {"r²SCAN": -0.7, "LAK": -0.73, "HSE06": -0.77}}, {"line": "Zn 2p of atom 65", "is": "a metal that gains s electrons but holds little of the trapped ones", "neighbours": "O at 1.85, 1.88 and 1.95 Å; nearest metal In at 2.89 Å", "from_the_defect_Å": 3.29, "in_the_perfect_film": "O at 1.90, 1.98, 2.10 and 2.19 Å; nearest metal Ga at 3.10 Å", "moved_from_there_Å": 0.59, "s_electrons_gained_in_r²SCAN": 0.06, "initial-state_shift_in_r²SCAN_eV": 0.66, "of_which_the_change_from_the_perfect_film_eV": 0.46, "shift_with_the_hole_eV": {"r²SCAN": 0.4, "LAK": 0.37, "HSE06": 0.4}}], "other_atoms_within_4_Å": {"columns": "the atom (and its neighbours), its distance from the defect in Å, its initial-state shift in r²SCAN, and the change in that from the perfect film, in eV", "rows": ["Zn 58 (3 O, was 4 O) 2.10 0.33 0.86", "Ga 25 (4 O, was 5 O) 2.21 -0.15 0.53", "O 108 (InGaZn, was InGaZn2) 2.49 0.05 0.13", "O 140 (In2Ga, was In2GaZn) 2.63 -0.26 -0.56", "Ga 47 (4 O) 2.89 0.29 0.32", "O 114 (GaZn2) 2.93 0.23 0.61", "O 137 (GaZn3) 2.98 0.41 0.15", "In 6 (5 O) 3.20 0.17 0.01", "O 87 (InGaZn) 3.24 -0.07 0.04", "Zn 67 (4 O) 3.31 0.10 0.14", "O 149 (InGaZn2) 3.38 0.60 0.01", "O 109 (Zn4) 3.41 -0.07 0.13", "O 155 (InZn2, was InGaZn2) 3.63 -0.40 -0.31", "Zn 56 (4 O) 3.66 0.54 -0.01", "Zn 60 (4 O) 3.73 0.25 0.23", "O 79 (InGaZn2) 3.84 0.05 0.21", "O 117 (In3Zn, was In2Zn) 3.86 -0.39 0.07", "O 82 (InGaZn) 3.99 -0.17 0.63"]}, "initial-state_shifts_in_r²SCAN_of_the_cell's_95_O": {"mean_change_from_the_perfect_film_of_the_12_within_4_Å_eV": 0.15, "greatest_eV": {"here": 0.83, "at_the_same_sites_in_the_perfect_film": 0.64}, "number_over_+0.8_eV": {"here": 1, "at_the_same_sites_in_the_perfect_film": 0}}, "mean_seconds_for_one_hole_on_16_vCPUs,_with_the_last_two_starting_from_r²SCAN's_orbitals": {"the start in PBEsol": 280, "r²SCAN": 482, "LAK": 564, "HSE06": 2744}, "run_times": ["r²SCAN ground state, with core levels and field gradients, in VASP, 2 runs (167 to 168 atoms): 707 to 1,333 s each on 16 vCPUs (AMD EPYC).", "single points with a core hole in r²SCAN, then LAK, then HSE06, in VASP, 3 runs (167 atoms): 3,717 to 4,589 s each on 16 vCPUs (AMD EPYC, Intel Xeon).", "LAK ground state, with core levels and field gradients, in VASP (167 atoms): 943 s on 16 vCPUs (Intel Xeon).", "HSE06 ground state, with core levels and field gradients, in VASP (167 atoms): 3,075 s on 16 vCPUs (Intel Xeon)."]}